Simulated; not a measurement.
{"what": "Modifying a surface, as before an etch: added HF, on AlN(10-10), with one NH₂ on each top Al and one H on each top N", "coverage": "1 HF molecule in the cell, which is 1.1 per nm², or 1/6 for each (1×1) cell of the unreconstructed face", "series": "The coverage changes, through 1, 2, 4, 6 and 8 in the cell.", "method": "Plane-wave PAW DFT in our DFT code, with a smooth cutoff centred on 570 eV, a Γ-centred 2×2 mesh, a dipole correction, and Gaussian smearing of 0.02 eV, extrapolated to zero. Slabs and gases were relaxed in r²SCAN+rVV10. RPBE, rev-vdW-DF2 and HSE06 are single points on the r²SCAN+rVV10 structures and lattice, and of those only rev-vdW-DF2 has dispersion. The cell keeps the untreated lattice, so a modified layer can be strained. Energies have no zero-point, thermal or spin–orbit terms, and none is a barrier. Each slab's energy had a search for lower electronic states, spin-polarised ones included (a lighter one in HSE06). Each gas is the lowest of a few shapes, in each functional's own lowest spin, which needn't be the measured ground state.", "starting_surface": "Al₄₈H₃₆N₆₀, over 92.6 Å². The slab was cut from the bulk crystal, with 4 bilayers and the same ending on its back. That and the lowest 2 bilayers are held. The best arrangements from annealing with the learned potential PET-MAD-S were at most 0.01 eV lower in DFT.", "search": "Basin hopping with short anneals, on the learned potentials PET-MAD-XS and PET-MAD-S (1.6), which have no spin, tried 4,078 structures, with the added atoms on the surface, in its bonds and beneath it. The lowest structures on like materials, at a neighbouring coverage (after a further search) and with other added elements were also tried here, first on a learned potential. The surface's own atoms could move, but none was added or lost. A structure didn't count if a molecule had come off (but for a hydride that hydrogen bonds hold), if two like added atoms had bonded, if one lay among the held atoms, or if it stood over 6 Å above the starting top. DFT calculated 17 of them and relaxed 10, with PET-MAD-S choosing the optimiser's steps. The lowest in this cell needn't be the real surface's form, nor one that it can reach.", "known_errors": "This surface's values haven't been checked against measurements. On elemental metals, r²SCAN+rVV10 overbound 14 measured adatoms by a mean 12% of their bonds (0.41 eV), and RPBE erred by 5%. Against nine measured enthalpies of reactions among main-group gases, the bare electronic energies were off by a mean 2% (0.16 eV) in r²SCAN+rVV10, 8% in RPBE, 5% in rev-vdW-DF2 and 2% in HSE06. Against four of tungsten's fluorides, which also lack spin–orbit coupling, r²SCAN+rVV10 overbound by a mean 7% (0.9 eV). Removal energies haven't been checked against measurements, and aren't etch rates. They can jump by several eV between coverages, with how well the hole heals. Of about 1,600 whose remaining atoms another calculation also reached, a fifth were over 10% lower with the rest in its lowest known form. RPBE's removal energies can be far below the others'. In one test each on Si, TiN and HfO₂, relaxing the slabs in RPBE at its own volume raised them by 1, 5 and 19% (up to 0.65 eV), which closed under a fifth of that difference. A second search, twice as hard and from another seed, ended over 0.05 eV a cell above or below the first in 3 of 78 plain overlayers, and in 33 of 76 rebuilt layers. Those 33 differed by a median 3% of the mean reaction energy (0.04 eV), and four by over 10%. On the same structures and one k-point, VASP differed from our DFT code by a mean 0.7% in both 173 reaction energies (0.01 eV) and 100 removal energies (0.03 eV).", "lowest_structure_in_r²SCAN+rVV10": "The added atoms lie on the surface, and break none of its back bonds. Still whole: 0 of the 1 HF. Formed, and still on the surface: 1 NH₃.", "reaction_energies_eV (negative is downhill)": [{"reaction": "HF(g) → HF(surface, split or whole)", "mean_from_the_starting_surface": {"r²SCAN+rVV10": -1.86, "RPBE": -1.55, "rev-vdW-DF2": -1.74, "HSE06": -1.67}, "methods_on_its_sign": "they agree"}], "taking_off_an_atom": {"about": "The energy to take one atom of the surface into the gas, alone or with ligands from within 5 Å. PET-MAD-S ranked up to 12 unlike atoms that have enough within that reach, mostly with only their own and the nearest others, and DFT relaxed what the easiest of those left behind. That had no further search, so each value is an upper bound on its reaction's energy in this cell. A lone atom was taken from a modified site. Bonds and moves are net changes, since a like atom can drop into the hole. Only these products were tried.", "from_this_surface": [{"leaves_as": "NH₃(g)", "its_unpaired_electrons_in_r²SCAN+rVV10": 0, "energy_eV": {"r²SCAN+rVV10": 0.41, "RPBE": 0.0, "rev-vdW-DF2": 0.36, "HSE06": 0.19}, "methods_on_the_sign": "too near zero to tell", "its_ligands": "It had 3 of its 3 ligands already.", "atoms_tried": 12, "largest_move_of_the_rest_Å": 0.7}]}, "the_modified_layer": {"about": "All in r²SCAN+rVV10, as means over each group. For the surface's own atoms, two numbers are the values before and after the modification. Bonds are judged by distance. A back bond joins two of the starting surface's atoms, other than H and terminal groups, and counts as broken once it's 25% longer or another atom has gone into it. ICOHP (more negative for a stronger covalent bond, and not a bond energy) and the bond order ICOBI come from our DFT code's own, still provisional projection, and compare only between bonds of the same elements. Bader's charges are left out where their basins are in doubt. Löwdin's depend on the projection, and show only trends.", "added_atoms": [{"atoms": "1 F, bonded to 1 Al", "height_over_those_Å": 1.61, "Bader_charge_e": -0.9, "Löwdin_charge_e": -0.55, "F–Al": {"length_Å": 1.693, "ICOHP_eV": -7.32, "ICOBI": 0.57}}, {"atoms": "1 H, bonded to 1 N", "height_over_those_Å": 1.01, "Bader_charge_e": 0.36, "Löwdin_charge_e": 0.33, "H–N": {"length_Å": 1.013, "ICOHP_eV": -8.79, "ICOBI": 0.9}}], "lowest_and_highest_added_atom_over_the_starting_top_Å": [-0.95, 1.61], "mean_distance_to_the_nearest_like_added_atom_Å": {"H": 9.95, "F": 9.95}, "the_surface's_atoms": [{"atoms": "1 Al, bonded to 1 F of the added atoms", "rise_Å": -0.06, "Bader_charge_e": [2.51, 2.53], "change_of_Löwdin_charge_e": 0.12, "back_bonds_an_atom": {"before": 3.0, "kept": 3.0}, "kept_back_bonds": {"to": "N", "length_Å": [1.898, 1.876], "ICOHP_eV": [-5.41, -5.61], "ICOBI": [0.58, 0.597]}}, {"atoms": "1 N, bonded to 1 H of the added atoms", "rise_Å": 1.37, "Bader_charge_e": [-1.55, -1.14], "change_of_Löwdin_charge_e": 0.15}], "broken_back_bonds_in_the_cell": 0, "held_by_hydrogen_bonds_alone": {"NH₃": 1}}, "levels_eV": {"about": "The edges are the highest filled and lowest empty levels on the mesh, from the vacuum over the top face. The whole slab's are often states of its untreated back, so the upper half's take only levels with a third or more of their weight above about the starting slab's middle, and can jump by 1 eV or more as a level crosses that share. They are a thin slab's, which may be surface states, and aren't the bulk's ionisation energy or electron affinity.", "edges": {"r²SCAN+rVV10": {"before": {"whole_slab": [-5.29, -1.14], "upper_half": [-5.29, -1.14]}, "after": {"whole_slab": [-5.13, -1.17], "upper_half": [-5.13, -0.94]}}, "HSE06": {"before": {"whole_slab": [-5.93, -1.02], "upper_half": [-5.93, -1.02]}, "after": {"whole_slab": [-5.8, -1.07], "upper_half": [-5.8, -0.89]}}}, "rise_of_the_vacuum_level_over_the_held_atoms'_potential": {"r²SCAN+rVV10": 0.06, "RPBE": 0.06, "rev-vdW-DF2": 0.06, "HSE06": 0.08}}, "other_structures": {"others_that_r²SCAN+rVV10_relaxed_to_within_0.01_to_0.2_eV_a_cell": 3, "some_with_other_sites_or_bonds (which needn't be the next lowest)": [{"r²SCAN+rVV10_energy_above_this_one_eV_a_cell": 0.45, "added_atoms": "1 F bonded to 1 Al; 1 H bonded to 1 N. Broken bonds of the surface's own: 2."}]}, "structure": {"about": "Relaxed in r²SCAN+rVV10, in Cartesian Å, and without its 96 deepest atoms.", "cell": [[10.556, 0.0, 0.0], [-4.685, 8.773, 0.0], [0.0, 0.0, 34.0]], "added": ["H 3.48 1.33 17.65", "F 8.22 0.96 15.09"], "others": ["N 3.40 1.29 16.64", "H 2.46 0.97 16.41", "H 4.08 0.62 16.29", "H -1.72 7.36 16.04", "H 6.17 5.89 16.00", "H 2.87 4.81 16.00", "H 0.96 2.79 15.89", "H 3.18 3.19 15.83", "H 1.66 8.54 15.82", "H -0.42 1.87 15.72", "H 0.39 7.46 15.70", "H -2.46 5.96 15.61", "H 5.11 4.72 15.61", "N 2.99 4.06 15.33", "N -1.87 6.72 15.27", "N 5.91 5.24 15.27", "N 0.88 8.23 15.26", "N 0.41 2.22 15.25", "H 4.25 1.92 14.42", "H 4.61 7.84 14.39", "H 6.95 3.49 14.38", "H -0.83 4.94 14.37", "H 1.42 0.59 14.35", "H 1.86 6.43 14.33", "Al 0.21 2.89 13.56", "Al 2.92 4.38 13.56", "Al -2.14 7.29 13.55", "Al 5.68 5.83 13.55", "Al 0.61 8.74 13.54", "Al 8.02 1.45 13.48", "N 4.40 1.65 13.45", "N 7.14 3.11 13.44", "N 4.79 7.52 13.43", "N -0.68 4.57 13.43", "N 1.67 0.19 13.43", "N 2.05 6.05 13.40", "N 4.57 4.60 12.62", "N 7.32 6.06 12.62", "N 1.84 3.13 12.62", "N -0.51 7.52 12.61", "N 9.66 1.67 12.60", "N 6.92 0.22 12.60", "Al 5.46 2.95 12.59", "Al -2.35 4.41 12.59", "Al 2.73 1.48 12.59", "Al 0.00 0.02 12.58", "Al 0.38 5.87 12.57", "Al 3.13 7.34 12.57"]}, "run_times": ["r²SCAN+rVV10 relaxation of the starting surface in our DFT code, with other functionals' single points (144 atoms): 499 s on 16 vCPUs (AMD EPYC).", "r²SCAN+rVV10 relaxations of a gas in our DFT code, with other functionals' single points, 2 runs (2 to 4 atoms): 56 to 1,851 s each on 8 vCPUs (AMD EPYC).", "relaxations with the treatment undone, on the learned potential PET-MAD-S (1.6): 55 s on 16 vCPUs (AMD EPYC 9755).", "HSE06 single points in our DFT code, from r²SCAN+rVV10's states, 2 runs (144 to 146 atoms): 369 to 1,122 s each on 32 vCPUs (AMD EPYC 9755, Intel Xeon).", "basin hopping on the learned potentials PET-MAD-XS and PET-MAD-S (1.6), 3 runs (146 atoms): 1,400 to 2,000 s each on 16 vCPUs (AMD EPYC, Intel Xeon).", "r²SCAN+rVV10 relaxations of a coverage's candidates in our DFT code, with other functionals' single points, 2 runs (146 atoms): 561 to 2,638 s each on 16 vCPUs (AMD EPYC 9755, Intel Xeon).", "relaxations with a learned potential, and not DFT, 3 runs (146 atoms): 1 to 3 s each on one shared H100.", "r²SCAN+rVV10 relaxations of the surfaces that products leave behind, in our DFT code, with other functionals' single points (142 atoms): 547 s on 16 vCPUs (Intel Xeon)."]}